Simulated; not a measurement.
{"formula": "NiRhAs4", "space_group": "P2_1/c", "property": "electric field gradients and quadrupole couplings", "method": {"name": "r²SCAN", "program": "our DFT code", "known_error": "In our tests on 74 crystals, 83 quadrupole couplings of various elements lay typically 10% from the measured ones, and within 25% four times in five, though small ones can be far off."}, "notes": ["The gradients are for atoms at rest. Vzz is the tensor's principal value of largest size. A coupling is the size of eQVzz/h, for the isotope's tabulated quadrupole moment Q (Stone, IAEA, INDC(NDS)-0833, 2021). A site's number counts its element's sites in the structure's order.", "The gradient at Ni is less sure than the known error says. In our repeats of gradients over 0.3 × 10²¹ V/m² that passed our other checks, our DFT code's and VASP's sizes differed by over a quarter at 17 of 48 sites of Ni and 12 of 44 of Ir, against 4% of all others."], "caution": "Some of these results are doubtful; see the notes after them.", "values": {"sites": {"Ni": {"Vzz_1e21_V_per_m2": -2.6, "asymmetry": 0.11, "isotope": "61Ni", "quadrupole_coupling_size_MHz": 10.2, "highest_NQR_line_MHz": 5.11}, "Rh": {"Vzz_1e21_V_per_m2": 0.94, "asymmetry": 0.3}, "As1": {"Vzz_1e21_V_per_m2": -5.51, "asymmetry": 0.92, "Vzz_axis": "towards a neighbouring Rh", "isotope": "75As", "quadrupole_coupling_size_MHz": 41.4, "highest_NQR_line_MHz": 23.5}, "As2": {"Vzz_1e21_V_per_m2": 4.68, "asymmetry": 0.48, "Vzz_axis": "towards a neighbouring As", "isotope": "75As", "quadrupole_coupling_size_MHz": 35.2, "highest_NQR_line_MHz": 18.3}}}, "structure": {"cell": {"a": 5.87, "b": 5.858, "c": 5.847, "beta": 90.6}, "sites": [["Ni", "2a", 0, 0, 0], ["Rh", "2d", 0.5, 0, 0.5], ["As", "4e", 0.116, 0.1214, 0.6232], ["As", "4e", 0.3752, 0.6162, 0.6136]], "relaxed_in": "r²SCAN", "starting_structure": "a calculated one from the Alexandria database"}, "ground_state": {"method": "r²SCAN", "program": "our DFT code", "energy_above_hull_meV_per_atom": 90, "magnetic_order": "none"}, "notes_on_the_results": {"notes": ["By Löwdin's projections, As1's p orbital along the axis of Vzz holds 1.19 electrons, and the two across it 1.11 each on average; As2's p orbital along the axis of Vzz holds 1.03 electrons, and the two across it 1.16 each on average. These counts move charge from anions to cations, so they compare only between sites with like neighbours, and to about 0.03 electron. In our tests an imbalance of under 0.2 electron followed the gradient poorly.", "At Ni and Rh, a coarser mesh of k-points may change the gradient by up to a quarter, or by 0.04 × 10²¹ V/m² where it is small.", "Where the asymmetry is near 1, Vzz's sign and axis say little."]}, "run_times": {"this_property": ["Our DFT code, r²SCAN single point with electric field gradients, 2 runs (12 atoms): 21 s (420 k-points) and 24 s (896 k-points) on 16 vCPUs.", "Our DFT code, r²SCAN single point (12 atoms, 420 k-points): 40 s on 16 vCPUs (Intel Xeon).", "Together these used 23 vCPU-minutes."]}}